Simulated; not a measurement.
{"formula": "Cr3RhS6", "space_group": "R-3", "property": "refractive index and optical absorption", "method": {"name": "r²SCAN by independent particles, moved to HSE06's gap, without excitons, local fields, phonons or spin–orbit coupling", "program": "dft", "known_error": "We have no test on magnets, and in our tests on 54 other crystals with direct gaps over 1.2 eV, it missed the refractive index measured below the gap by 3% on average."}, "notes": ["In a magnet one shift for all transitions is crude, and those within an ion's own shell, which colour many such crystals, are missing.", "HSE06 can open a false gap in a magnetic chalcogenide, pnictide or intermetallic compound of V, Cr, Fe, Co or Ni that is really a metal, or make a real gap far too wide: in one of our tests three times the measured one.", "The onsets share the error of HSE06's gap. In our tests on 44 magnetic insulators of 3d metals, HSE06 missed the measured gap, mostly an edge of absorption, by 0.7 eV on average, and was usually too wide.", "The remaining notes are on the crystal's structure and ground state.", "r²SCAN can choose the wrong magnetic order, or give one to a crystal that really has none."], "caution": "The crystal's structure or ground state is in some doubt; see the notes after the results.", "values": {"refractive_index_at_long_wavelengths": 3.75, "electronic_permittivity": 14.1, "refractive_index_at_589_nm": 3.61, "refractive_index_at_589_nm_by_polarisation": {"across c": 3.62, "along c": 3.63}, "birefringence_at_long_wavelengths": 0.246, "birefringence_at_589_nm": 0.008, "abbe_number": null, "onset_of_direct_absorption_at_1_per_μm_eV": 1.18, "onset_above_band_gap_eV": 0.0, "onset_of_direct_absorption_at_10_per_μm_eV": 1.47, "direct_absorption_at_589_nm_per_μm": 36, "efficiency_of_an_ideal_solar_cell_0.5_μm_thick_by_direct_absorption_percent": 33.2}, "structure": {"cell": {"a": 5.936, "c": 16.8}, "sites": [["Cr", "3a", 0, 0, 0], ["Cr", "6c", 0, 0, 0.3223], ["Rh", "3b", 0, 0, 0.5], ["S", "18f", 0.0111, 0.3531, 0.2537]], "relaxed_in": "r²SCAN", "starting_structure": "a calculated one from the Alexandria database"}, "ground_state": {"method": "r²SCAN", "program": "dft", "energy_above_hull_meV_per_atom": 30, "magnetic_order": "ferrimagnetic"}, "notes_on_the_results": {"notes": ["Every transition is moved up by 0.57 eV, which makes the least direct gap 1.18 eV, as in HSE06. That is also its band gap.", "The transition across r²SCAN's least direct gap, at Γ, is allowed: its Kane energy 2|p|²/m is 2.21 eV, as a mean over polarisations (1.6 across c and 3.4 along c). Several states lie at each end, and the Kane energy is summed over those at one end.", "The polarisations' onsets lie close together: their spread, from where one reaches 1 per μm to where all do, is 0.01 eV.", "Up to 8 eV, the mean ε₂, smoothed by 0.1 eV, has peaks of 14 at 1.8 eV and 14 at 3.1 eV.", "Light of 589 nm lies above the direct gap, so the index there is the real part of a complex one, which we haven't tested and which can change fast with the wavelength. The mean index doesn't rise from 656 nm to 486, where it is 3.99 and 3.46, so it has no Abbe number.", "Sunlight (AM1.5G) offers 40.9 mA/cm² above the band gap of 1.18 eV, of which a film 500 nm thick on a mirror, with no reflection at its front, absorbs 40.6. With only the radiative loss of a perfect absorber with that gap, a film's efficiency would be 33.2%.", "The remaining notes are on the crystal's structure and ground state.", "Without a U, the gap in r²SCAN of a compound with moments on an open d shell can be several times too narrow."]}, "run_times": {"this_property": ["HSE06 single point with band energies (10 atoms, 50 k-points, bands at 5 k-points, spin-polarised): 28 s on 16 vCPUs (AMD EPYC).", "r²SCAN single point with independent-particle optics, 2 runs (10 atoms, 6×6×6 k-mesh, spin-polarised): 55 s (1 k-point for the optics, 35 empty bands) and 13 min (55 empty bands, k·p interpolation between the k-points) on 4 vCPUs (AMD EPYC).", "Together these used 64 vCPU-minutes."]}}